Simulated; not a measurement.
{"formula": "Rb2CuHgCl5", "space_group": "Cmc2_1", "property": "Bader charges", "method": {"name": "r²SCAN+rVV10, with Bader's analysis of the density", "program": "our DFT code", "known_error": "In our tests on over 100 crystals, our DFT code's and VASP's mean charges of an element differed by 0.01 e in the median, and by about 0.3 e at most, in perchlorates, where our DFT code's match a calculation with all the electrons."}, "notes": ["Sites are numbered by element in the order of the structure's list, and are given only where an element's atoms differ by 0.05 e or more.", "A Bader charge is not an oxidation state: in a salt it's usually smaller, and in an alloy it also counts how the atoms share the space.", "Our own script averages the atoms' charges, and gives any maximum of the density on a bond between two like atoms of a non-metal or metalloid to those atoms.", "The values leave out spin–orbit coupling.", "The remaining notes are on the crystal's structure and ground state.", "r²SCAN binds monovalent Cu in halides too weakly against divalent Cu and the metal, by 0.3 to 0.5 eV for each Cu atom in our tests against measurement. So it makes the real CuCl, CuBr and CuI unstable, and halides with less Cu too stable.", "r²SCAN+rVV10 puts Cu's and Ag's filled d levels too high, so such a compound's gap is typically 1 to 2 eV too narrow, and can close."], "values": {"mean_charges_e": {"Rb": 0.86, "Cu": 0.64, "Hg": 0.92, "Cl": -0.66}, "charges_of_unlike_sites_e": {"Cl1": -0.59, "Cl2": -0.64, "Cl3": -0.65, "Cl4": -0.65, "Cl5": -0.75}, "mean_basin_volumes_Å3": {"Rb": 26.6, "Cu": 15.7, "Hg": 20.4, "Cl": 31.2}}, "structure": {"cell": {"a": 4.127, "b": 18.187, "c": 13.067}, "sites": [["Rb", "4a", 0, 0.1141, 0], ["Rb", "4a", 0, 0.132, 0.3761], ["Cu", "4a", 0, 0.4448, 0.2674], ["Hg", "4a", 0, 0.2068, 0.6743], ["Cl", "4a", 0, 0.0617, 0.6806], ["Cl", "4a", 0, 0.293, 0.0377], ["Cl", "4a", 0, 0.3119, 0.3195], ["Cl", "4a", 0, 0.346, 0.6866], ["Cl", "4a", 0, 0.4956, 0.9167]], "relaxed_in": "r²SCAN+rVV10", "starting_structure": "a calculated one from the Alexandria database"}, "ground_state": {"method": "r²SCAN+rVV10", "program": "our DFT code", "energy_above_hull_meV_per_atom": 33, "magnetic_order": "none"}, "run_times": {"this_property": ["Our DFT code, r²SCAN+rVV10 single point with Bader charges (18 atoms, 80 k-points): 31 s on 16 vCPUs (Intel Xeon)."]}}